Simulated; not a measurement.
{"reaction": "Ru(EtCp)(dmpd) + NH3 → Ru(dmpd)(NH2) + EtCpH", "what": "Exchange of EtCp in (2,4-dimethylpentadienyl)(ethylcyclopentadienyl)ruthenium (DER) with NH3, in the gas", "ligands": {"EtCp": "ethylcyclopentadienyl", "dmpd": "2,4-dimethylpentadienyl", "NH2": "amido"}, "about": "Each species is calculated as one uncharged molecule in vacuum, in its lowest form found, whatever its form in a real solid, liquid or vapour. Molecules are chosen to fill series, and some have never been made.", "series": ["Exchange of X in Ru(dmpd)X with NH3, in the gas", "Exchange of EtCp in Ru(EtCp)(dmpd) with a co-reactant, in the gas"], "method": {"program": "The DFT code, in Gaussian basis sets, with all electrons and scalar relativity (X2C).", "structures": "Shapes, conformers and spins were searched with the learned potential OrbMol-v2. The lowest few of each spin were then relaxed in PBE0-D3(BJ), which also gave the harmonic vibrations. That used x2c-TZVPPall on C and H, and the energies' basis on other atoms.", "energies": "Single points on those structures, each with a search for lower electronic states, in x2c-TZVPPall (quadruple zeta from K on) with added diffuse functions, and with no counterpoise correction. Open shells are unrestricted, and so is a singlet where that lowers it. Each species has the spin that is lowest in ωB97M-V, which is the main method. ωB97M(2) is a double hybrid. Its second-order term can fail badly for a partly filled d shell, above all in the first row.", "CCSD(T)": "On restricted Hartree–Fock orbitals, in x2c-TZVPPall, plus MP2's change on going to x2c-QZVPPall with added diffuse functions. Hf to Hg instead have cc-pwCVTZ-PP and cc-pwCVQZ-PP, with core potentials. The valence is correlated, with any shells just under it, and the rest is frozen. It isn't extrapolated to a complete basis.", "thermal_terms": "An ideal gas at 1 bar, of rigid rotors with PBE0-D3(BJ)'s unscaled harmonic vibrations. The entropy of modes under about 100 cm⁻¹ is damped by Grimme's formula. Only one conformer counts, so entropies and free energies of floppy molecules are rough. All the methods share these terms, and the spin–orbit shift.", "charges_and_bond_orders": "Intrinsic charges and spin populations come from the DFT code's own form of intrinsic atomic orbitals, and bond orders are Wiberg–Mayer indices in similar orbitals.", "spin_orbit_coupling": "Its shift is that of self-consistent two-component PBE0, in a triple-zeta basis with spin–orbit core potentials on heavy atoms. A light degenerate radical has its first-order lowering instead, and a free F, Cl or Br atom has its hydride's shift plus that lowering (an atom's from the DFT code's built-in PBE atom)."}, "check_against_measurements": "This reaction counts as unchecked, as the check had too few cases like it. On 30 measured exchange enthalpies (nearly all the mean, per ligand, of replacing all of a centre's halides, methyls or hydrides with HF or water), ωB97M-V is off by a mean of 5 kJ/mol (11%), and passes the marks that were set beforehand.", "check_of_the_search": "Of 139 random reactions that were searched again, with 2.5 times the effort and other random starts, 0 of 263 species and 2 of 32 saddles came out over 4 kJ/mol lower. The largest fall in a barrier was 41 kJ/mol (13%). The reaction enthalpies moved by a mean of 0.1 kJ/mol (0.04%). That leaves out 1 whose repeat hadn't ended.", "products_less_reactants": {"enthalpy_at_298_K_kJ_per_mol": {"ωB97M-V": 250.4, "PBE0-D3(BJ)": 237.0, "r²SCAN-D4": 224.0, "ωB97M(2)": 274.1, "CCSD(T)": 254.8}, "agreement": "The 5 values agree on its sign. They span 50 kJ/mol, or 20% of ωB97M-V's.", "its_parts_kJ_per_mol": {"ωB97M-V electronic energy": 255.2, "spin–orbit shift": -0.2, "PBE0-D3(BJ) zero-point energy": -2.7, "heating to 298 K": -1.9}, "PBE0-D3(BJ)_entropy_at_298_K_J_per_mol_K": 54, "ωB97M-V_Gibbs_energy_at_1_bar_kJ_per_mol": {"298 K": 234, "500 K": 223, "700 K": 212}, "D3(BJ)_dispersion's_part_of_PBE0's_value_kJ_per_mol": 22.3}, "barrier": {"path": "One step, in the reactant's spin, in which one molecule of the co-reactant binds to the centre, and passes a hydrogen to the leaving ligand's donor atom. No other mechanism was searched, and one may be faster. Any complex of the two reactants isn't calculated here. Where a Lewis acid meets a base such as NH3 or H2O, the barrier from their complex can be higher by 100 kJ/mol or more.", "search": "It's the lowest found in 32 tries with the learned potential OrbMol-v2, refined in PBE0-D3(BJ). Only the potential's own saddle, which lies close by, was followed downhill to both sides.", "check_against_measurements": "This kind of step is unchecked, as the check had no such case. A check on 9 measured activation energies (of β-hydride elimination from alkyls of B, Al and Ga, and of the decay of SiH4, Si2H6 and GeH4) missed its marks, as only 5 gave a saddle in PBE0. With ωB97M-V added for such saddles, 9 of the same cases give one, and ωB97M-V is off by a mean of 10 kJ/mol (6.3%), and most on Si2H6, whose saddle lies under its products. Its changes between like molecules are 83% off, and too few are clear for a verdict.", "notes": ["In enthalpy the saddle lies below the separate products, so parting those takes more than this barrier."], "from_the_separate_reactants_to_the_saddle_without_tunnelling": {"enthalpy_at_298_K_kJ_per_mol": {"ωB97M-V": 200.5, "PBE0-D3(BJ)": 172.0, "r²SCAN-D4": 145.9, "ωB97M(2)": 194.8, "CCSD(T)": 189.2}, "agreement": "The 5 values agree on its sign. They span 55 kJ/mol, or 27% of ωB97M-V's.", "its_parts_kJ_per_mol": {"ωB97M-V electronic energy": 210.3, "spin–orbit shift": -0.2, "PBE0-D3(BJ) zero-point energy": -4.8, "heating to 298 K": -4.8}, "PBE0-D3(BJ)_entropy_at_298_K_J_per_mol_K": -159, "ωB97M-V_Gibbs_energy_at_1_bar_kJ_per_mol": {"298 K": 248, "500 K": 281, "700 K": 314}, "D3(BJ)_dispersion's_part_of_PBE0's_value_kJ_per_mol": -14.7}, "saddle_in_PBE0-D3(BJ)": {"imaginary_wavenumber_cm⁻¹": 1005, "breaking": [{"bond": "N–H", "length_Å": 1.444, "order": 0.33}, {"bond": "Ru–C", "length_Å": 2.969, "order": 0.03}], "forming": [{"bond": "C–H", "length_Å": 1.267, "order": 0.54}, {"bond": "Ru–N", "length_Å": 2.055, "order": 0.58}], "moving_hydrogen's_intrinsic_charge_e": 0.23, "centre's_intrinsic_charge_e": 0.77, "atoms_Å": "Ru 0.000 0.000 0.000; C -1.948 1.586 1.582; C -2.331 1.983 0.248; C -3.734 1.994 -0.257; C -4.260 0.599 -0.589; C -1.202 2.212 -0.517; C -0.032 2.129 0.315; C -0.460 1.644 1.571; H -2.514 1.943 2.440; H -4.381 2.448 0.500; H -3.794 2.626 -1.147; H -4.232 -0.048 0.288; H -3.649 0.132 -1.364; H -5.290 0.648 -0.946; H -1.209 2.502 -1.559; H 0.922 2.579 0.084; H 0.144 1.655 2.468; C 0.023 -1.522 -1.521; C 0.754 -0.394 -1.983; C 0.317 0.327 -3.224; C 1.816 0.172 -1.229; C 2.113 -0.128 0.127; C 3.015 0.801 0.883; C 1.482 -1.225 0.798; H -0.891 -1.731 -2.071; H 0.523 -2.412 -1.166; H -0.765 0.264 -3.339; H 0.768 -0.145 -4.102; H 0.606 1.379 -3.217; H 2.255 1.082 -1.626; H 3.098 1.781 0.413; H 4.018 0.370 0.942; H 2.657 0.934 1.905; H 1.504 -2.224 0.381; H 1.597 -1.217 1.879; N -1.535 -0.893 1.034; H -2.143 0.338 1.480; H -2.005 -1.639 0.534; H -1.199 -1.296 1.902"}}, "rates": {"method": "Transition-state theory for this one path, with no tunnelling or recrossing, for a free precursor molecule in 100 Pa of the co-reactant. It's capped where the step or its reverse would outrun the collisions of hard spheres 5 Å across. Where the two bind by over about 90 kJ/mol, most of the precursor can be held as their complex, and reacts more slowly than this. It's the forward rate alone, in the high-pressure limit, so a small molecule at a reactor's pressure can be far slower, and a surface far faster. The rates aren't checked against measurements, and an error of 10 kJ/mol changes one 8-fold at 300 °C. The methods share their entropies, whose error can be tenfold too, and isn't in the spread.", "200 °C": {"log10_of_the_rate_per_s": {"ωB97M-V": -20.5, "PBE0-D3(BJ)": -17.4, "r²SCAN-D4": -15.2, "ωB97M(2)": -20.7, "CCSD(T)": -19.3}, "spread_across_methods_in_powers_of_ten": 5.5, "in_ωB97M-V": {"set_by": "the saddle", "ΔH_kJ_per_mol": 201, "log10_of_the_prefactor_of_exp(−ΔH/RT)_per_s": 1.6}}, "300 °C": {"log10_of_the_rate_per_s": {"ωB97M-V": -16.6, "PBE0-D3(BJ)": -14.0, "r²SCAN-D4": -11.6, "ωB97M(2)": -16.1, "CCSD(T)": -15.6}, "spread_across_methods_in_powers_of_ten": 5.0, "in_ωB97M-V": {"set_by": "the saddle", "ΔH_kJ_per_mol": 202, "log10_of_the_prefactor_of_exp(−ΔH/RT)_per_s": 1.7}}, "400 °C": {"log10_of_the_rate_per_s": {"ωB97M-V": -13.8, "PBE0-D3(BJ)": -11.6, "r²SCAN-D4": -9.6, "ωB97M(2)": -13.4, "CCSD(T)": -13.0}, "spread_across_methods_in_powers_of_ten": 4.2, "in_ωB97M-V": {"set_by": "the saddle", "ΔH_kJ_per_mol": 202, "log10_of_the_prefactor_of_exp(−ΔH/RT)_per_s": 1.9}}}, "species": [{"species": "Ru(EtCp)(dmpd)", "name": "(2,4-dimethylpentadienyl)(ethylcyclopentadienyl)ruthenium (DER)", "formula": "C14H20Ru", "spin": "singlet", "spins_tried": ["singlet", "triplet", "quintet"], "starts_relaxed": {"by the learned potential": 50, "by DFT, until clearly higher": 10}, "in_PBE0-D3(BJ)": {"bonds_to_the_centre": [{"ligand": "EtCp", "count": 1, "binds": "by 5 of its 5 possible donor atoms", "distances_Å": {"Ru–C": [2.184, 2.194, 2.194, 2.196, 2.214]}, "sum_of_those_bonds'_orders": 1.52, "ligand's_intrinsic_charge_e": -0.28}, {"ligand": "dmpd", "count": 1, "binds": "by 5 of its 5 possible donor atoms", "distances_Å": {"Ru–C": [2.143, 2.145, 2.157, 2.158, 2.165]}, "sum_of_those_bonds'_orders": 2.08, "ligand's_intrinsic_charge_e": -0.38}], "angles_degrees": {"EtCp–Ru–dmpd": [174]}, "centre's_charge_e": {"intrinsic": 0.66, "Bader": 0.68}, "dipole_moment_D": 0.98, "highest_filled_level_eV": -5.67, "orbital_gap_eV": 5.46, "zero_point_energy_kJ_per_mol": 794.5, "entropy_at_298_K_J_per_mol_K": 512, "strongest_harmonic_infrared_bands_[cm⁻¹,km/mol]": [[820, 31], [3029, 32], [3039, 72], [3126, 64], [3135, 68]], "atoms_Å": "Ru 0.000 0.000 0.000; C -0.755 1.883 0.842; C -1.859 0.993 0.677; C -2.767 0.521 1.766; C -3.389 -0.841 1.517; C -1.957 0.697 -0.707; C -0.925 1.401 -1.398; C -0.184 2.142 -0.436; H -0.428 2.300 1.782; H -2.206 0.508 2.704; H -3.559 1.267 1.899; H -2.611 -1.591 1.367; H -4.023 -0.834 0.629; H -4.010 -1.144 2.361; H -2.685 0.043 -1.160; H -0.755 1.388 -2.463; H 0.648 2.797 -0.640; C 0.215 -1.853 -1.083; C 1.432 -1.118 -1.140; C 2.002 -0.680 -2.457; C 2.065 -0.649 0.047; C 1.511 -0.682 1.359; C 2.156 0.170 2.414; C 0.302 -1.384 1.628; H -0.303 -1.953 -2.033; H 0.102 -2.718 -0.447; H 1.209 -0.567 -3.197; H 2.696 -1.436 -2.837; H 2.540 0.266 -2.378; H 2.931 -0.011 -0.092; H 2.676 1.029 1.987; H 2.882 -0.421 2.982; H 1.409 0.532 3.120; H 0.166 -2.413 1.333; H -0.154 -1.153 2.588"}}, {"species": "NH3", "name": "ammonia", "formula": "H3N", "smiles": "N", "spin": "singlet"}, {"species": "Ru(dmpd)(NH2)", "name": "amido(2,4-dimethylpentadienyl)ruthenium", "formula": "C7H13NRu", "spin": "singlet", "spins_tried": ["singlet", "triplet", "quintet"], "starts_relaxed": {"by the learned potential": 46, "by DFT, until clearly higher": 4}, "in_PBE0-D3(BJ)": {"bonds_to_the_centre": [{"ligand": "dmpd", "count": 1, "binds": "by 5 of its 5 possible donor atoms", "distances_Å": {"Ru–C": [2.053, 2.053, 2.136, 2.136, 2.211]}, "sum_of_those_bonds'_orders": 2.58, "ligand's_intrinsic_charge_e": -0.3}, {"ligand": "NH2", "count": 1, "distances_Å": {"Ru–N": 1.893}, "bond_order": 0.92, "relaxed_force_constant_N_per_m": 342, "ligand's_intrinsic_charge_e": -0.34}], "angles_degrees": {"N–Ru–dmpd": [154]}, "centre's_charge_e": {"intrinsic": 0.64, "Bader": 0.79}, "dipole_moment_D": 1.16, "highest_filled_level_eV": -5.51, "orbital_gap_eV": 4.61, "zero_point_energy_kJ_per_mol": 490.1, "entropy_at_298_K_J_per_mol_K": 420, "strongest_harmonic_infrared_bands_[cm⁻¹,km/mol]": [[408, 84], [639, 102], [3038, 67], [3106, 75], [3130, 32]], "atoms_Å": "Ru 0.000 0.000 0.000; C -1.753 0.222 -1.045; C -1.075 1.488 -1.093; C -1.722 2.721 -0.531; C 0.269 1.574 -1.528; C 1.161 0.493 -1.725; C 2.634 0.782 -1.761; C 0.684 -0.863 -1.733; H -2.677 0.224 -0.470; H -1.803 -0.428 -1.912; H -0.988 3.444 -0.173; H -2.334 3.209 -1.295; H -2.386 2.464 0.296; H 0.739 2.544 -1.393; H 2.982 0.843 -2.797; H 2.882 1.723 -1.266; H 3.196 -0.020 -1.280; H 1.462 -1.618 -1.637; H -0.123 -1.176 -2.386; N -0.229 -1.340 1.318; H -0.653 -2.256 1.277; H 0.116 -1.165 2.256"}}, {"species": "EtCpH", "name": "1-ethylcyclopentadiene", "formula": "C7H10", "smiles": "CCC1=CC=CC1", "spin": "singlet"}], "run_times": ["search over shapes, conformers and spins, with the learned potential OrbMol-v2, 4 runs (4 to 35 atoms): 11 to 412 s each on 4 vCPUs (AMD EPYC).", "PBE0-D3(BJ) relaxations and vibrations, in the DFT code (35 atoms): 1,211 s on 16 vCPUs (AMD EPYC).", "single points in four functionals, with PBE0's charges and bond orders, in the DFT code, 2 runs (35 to 39 atoms): 325 to 454 s each on 16 vCPUs (AMD EPYC).", "PBE0-D3(BJ) relaxations and vibrations, in the DFT code (4 atoms): 7 s on 4 vCPUs (AMD EPYC).", "single points in four functionals, with PBE0's charges and bond orders, in the DFT code (4 atoms): 15 s on 4 vCPUs (AMD EPYC).", "PBE0-D3(BJ) relaxations and vibrations, in the DFT code, 2 runs (17 to 22 atoms): 26 to 669 s each on 8 vCPUs (AMD EPYC).", "single points in four functionals, with PBE0's charges and bond orders, in the DFT code, 2 runs (17 to 22 atoms): 40 to 760 s each on 8 vCPUs (AMD EPYC).", "PBE0 single points without and with spin–orbit coupling, in the DFT code, 2 runs (35 to 39 atoms): 20 to 37 s each on 16 vCPUs (AMD EPYC).", "CCSD(T) in a triple-zeta basis, and MP2 in a quadruple-zeta one, in the DFT code (35 atoms): 172 s on one H200.", "PBE0 single points without and with spin–orbit coupling, in the DFT code, 2 runs (4 to 17 atoms): 3 to 6 s each on 4 vCPUs (AMD EPYC).", "CCSD(T) in a triple-zeta basis, and MP2 in a quadruple-zeta one, in the DFT code (4 atoms): 3 s on 4 vCPUs (AMD EPYC).", "PBE0 single points without and with spin–orbit coupling, in the DFT code (22 atoms): 26 s on 8 vCPUs (AMD EPYC).", "CCSD(T) in a triple-zeta basis, and MP2 in a quadruple-zeta one, in the DFT code (22 atoms): 620 s on 32 vCPUs (AMD EPYC).", "CCSD(T) in a triple-zeta basis, and MP2 in a quadruple-zeta one, in the DFT code (17 atoms): 94 s on 16 vCPUs (AMD EPYC).", "search for the saddle point, with the learned potential OrbMol-v2 (39 atoms): 1,877 s on 4 vCPUs (AMD EPYC).", "PBE0-D3(BJ) saddle search and vibrations, in the DFT code (39 atoms): 357 s on 16 vCPUs (AMD EPYC).", "CCSD(T) in a triple-zeta basis, and MP2 in a quadruple-zeta one, in the DFT code (39 atoms): 293 s on one H100."]}